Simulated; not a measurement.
{"formula": "Sc2B3C", "space_group": "Pmm2", "property": "optical response and colour of a metal", "method": {"name": "r²SCAN", "program": "dft", "known_error": "In our tests on 21 metals, its reflectance near 633 nm missed the measured one by 4 percentage points in the median, but by 19 to 28 in copper, TiN and AuAl₂, and in an earlier test by 38 in VN."}, "notes": ["The spectrum is that of independent particles, without local fields or spin–orbit coupling. The free electrons' damping isn't calculated, but taken as 0.1 eV. The transitions between bands are smeared by 0.1 eV, and their lifetimes, which would smooth peaks and dips, are left out.", "A reflectance is a flat surface's at normal incidence, and the colour is that of its mirror reflection in daylight. They and ε are means over polarisations. The film is free-standing and has that mean ε, and the sunlight is AM1.5G. The sphere is far smaller than the wavelength, and a value for a range is a mean over photon energy.", "The lowest plasmon is taken as the first energy at which ε₁ rises through zero with an ε₂ under 2, or under 5 if that zero is sharp. The strongest peak of energy loss can lie far higher. Over 8 eV ε₁ often grazes zero, so the plasmon can be many eV wide, and another zero could have counted. Its energy hasn't been tested against measurement."], "structure": {"cell": {"a": 3.033, "b": 3.556, "c": 5.256}, "sites": [["Sc", "1a", 0, 0, 0], ["Sc", "1c", 0.5, 0, 0.4943], ["B", "1b", 0, 0.5, 0.3262], ["B", "1b", 0, 0.5, 0.6679], ["B", "1d", 0.5, 0.5, 0.837], ["C", "1d", 0.5, 0.5, 0.1597]], "relaxed_in": "r²SCAN", "starting_structure": "a calculated one from the Open Quantum Materials Database"}, "values": {"unscreened_plasma_energy_of_free_electrons_eV": 5.16, "least_unscreened_plasma_energy_over_polarisations_eV": 4.87, "polarisation_of_plasmon_and_onset": "along a", "lowest_plasmon_eV": 21.05, "interband_onset_eV": null, "reflectance_percent": {"450 nm": 40, "550 nm": 39, "633 nm": 37, "650 nm": 36}, "permittivity_at_633_nm": {"ε1": 6.1, "ε2": 10}, "interband_ε2": {"0.5 eV": 30, "0.75 eV": 8.1, "1 eV": 5.6, "1.25 eV": 5.7, "1.5 eV": 6.7, "2 eV": 10, "3 eV": 12, "5 eV": 7.3}, "colour_CIELAB": {"L*": 68, "a*": -1, "b*": -2, "C*": 2}, "sunlight_absorbed_by_an_opaque_piece_percent": 51, "daylight_through_a_10_nm_film_percent": 37, "width_of_hyperbolic_range_eV": 0.0, "absorption_of_a_small_sphere_in_water_um2_per_um3": {"400 to 700 nm": 14, "700 to 1350 nm": 12}, "mean_interband_ε2_from_800_to_2500_nm": 8.8}, "ground_state": {"method": "r²SCAN", "program": "dft", "energy_above_hull_meV_per_atom": 13, "magnetic_order": "none"}, "notes_on_the_results": {"notes": ["The free electrons' plasma energy is 5.16 eV (5.6 along a, 4.9 along b and 4.9 along c). The plasmon is given for light polarised along a, where the crystal conducts best. That polarisation's ε₁ first rises through zero at 1.44 eV, but with an ε₂ of 7.0 that is too damped to count as a plasmon. The lowest zero that is sharp, or has little loss, is the plasmon at 21.05 eV.", "Up to 8 eV, the mean ε₂ of the transitions between bands has a local peak of 12 at 3.1 eV. For light polarised along a, the ε₂ of the transitions between bands is already over 1 at 0.3 eV, the lowest energy that is looked at, so no onset is given. A clear window, in which it stays under 1 just above the plasmon, is looked for only where the plasmon lies under 5 eV.", "At 633 nm, depending on the polarisation, it reflects 37% along a, 38% along b and 35% along c, a contrast of 3 points.", "Between 0.5 and 5 eV, a small sphere of it in water absorbs with its most prominent peak at 1.34 eV, where its cross-section for each volume is 18 μm² per μm³ and ε is −4.3 + 6.7i for the polarisation that absorbs most. By 5 eV that cross-section has risen further, to 47. The sphere's plasmon needs ε₁ near −3.5 and a small ε₂.", "From 1.28 eV to 1.49 eV, ε₁ is negative for one polarisation and positive for another. But to count as hyperbolic it has to be larger in size than ε₂ in both, and no such range is 0.05 eV wide. Within that stretch it comes nearest at 1.40 eV, where ε is −0.92 + 6.9i along a, 2.8 + 7.9i along b and −2.5 + 6.6i along c.", "The remaining notes are on the crystal's structure and ground state.", "The crystal lies 13 meV per atom above another structure of this formula, one from our own calculations in space group Fmmm."]}, "run_times": {"this_property": ["r²SCAN single point with independent-particle optics (6 atoms, 1,008 k-points, 504-point k-mesh for the optics, 49 bands, k·p interpolation between the k-points): 47 s on 4 vCPUs (AMD EPYC)."]}}